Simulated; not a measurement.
{"formula": "MnSn(PO4)2", "space_group": "P2_1/m", "property": "dielectric response", "method": {"name": "r²SCAN+U (U = 1.7 eV on Mn) finite displacements for the vibrations and the Born charges, by forces and Berry phases, and HSE06 perturbation theory for the electronic permittivity, at 0 K, in its magnetic order and averaged over that order's domains", "program": "dft", "known_error": "In our tests of this method on magnetic insulators in which HSE06 gave a value, most of them with a U, the electronic permittivity was typically 5% from the measured one (12 crystals, whose mean errors reached 10%), and the static one typically 7% (15, many measured at room temperature, whose mean errors reached 21%)."}, "notes": ["Perturbation theory here doesn't take r²SCAN with spin, so the electronic permittivity is HSE06's, on the same structure.", "The indices and the reflectance, at normal incidence, hold well below the gap and above the vibrations, and the polarisability is by Clausius and Mossotti's relation. A single permittivity is a mean over directions, and the single index and the reflectance follow from the mean electronic permittivity. The principal indices are listed lowest first, and the birefringence is their spread.", "Tensors have x along a and y in the plane of a and b, and a Born tensor is that of the atom at its site's listed position, with a row for each direction of the field. An element's sites are numbered in the structure's order.", "The listed frequencies are harmonic, at Γ and transverse, with each degenerate set given once. Stability away from Γ wasn't calculated.", "The values leave out spin–orbit coupling.", "The remaining notes are on the crystal's structure and ground state.", "In our tests on oxides of divalent Mn or Ni, the gap in r²SCAN with a U was mostly too narrow, by up to 1.8 eV.", "r²SCAN+U can choose the wrong magnetic order, or give one to a crystal that really has none."], "structure": {"cell": {"a": 4.952, "b": 5.975, "c": 10.026, "beta": 90.64}, "sites": [["Mn", "2e", 0.0724, 0.25, 0.2234], ["Sn", "2e", 0.435, 0.25, 0.7189], ["P", "2e", 0.6069, 0.25, 0.4129], ["P", "2e", 0.8677, 0.25, 0.9042], ["O", "2e", 0.1675, 0.25, 0.8667], ["O", "2e", 0.307, 0.25, 0.395], ["O", "2e", 0.6865, 0.25, 0.5621], ["O", "2e", 0.8407, 0.25, 0.0521], ["O", "4f", 0.2864, 0.5523, 0.1676], ["O", "4f", 0.253, 0.5459, 0.6569]], "relaxed_in": "r²SCAN+U (U = 1.7 eV on Mn)", "starting_structure": "a calculated one from the Materials Project"}, "values": {"static_permittivity": 7.06, "electronic_permittivity": 2.88, "ionic_permittivity": 4.19, "refractive_index": 1.7, "principal_refractive_indices": [1.677, 1.699, 1.711], "birefringence": 0.034, "reflectance_below_the_gap": 0.067, "electronic_polarisability_Å3_per_formula_unit": 13.6, "static_permittivity_tensor": [[6.24, 0, 0.06], [0, 8.88, 0], [0.06, 0, 6.07]], "electronic_permittivity_tensor": [[2.81, 0, 0], [0, 2.89, 0], [0, 0, 2.93]], "born_charges_e": [{"site": "Mn", "mean": 2.47, "tensor": [[2.38, 0, 0.12], [0, 2.49, 0], [0.28, 0, 2.53]]}, {"site": "Sn", "mean": 4.17, "tensor": [[4.06, 0, 0.03], [0, 4.33, 0], [-0.1, 0, 4.12]]}, {"site": "P1", "mean": 3.58, "tensor": [[2.96, 0, -0.31], [0, 3.81, 0], [0.11, 0, 3.98]]}, {"site": "P2", "mean": 3.56, "tensor": [[3.87, 0, 0.56], [0, 2.89, 0], [-0.1, 0, 3.93]]}, {"site": "O1", "mean": -1.77, "tensor": [[-2.82, 0, 0.73], [0, -1.06, 0], [0.82, 0, -1.41]]}, {"site": "O2", "mean": -1.53, "tensor": [[-1.99, 0, -0.47], [0, -1.14, 0], [-0.46, 0, -1.45]]}, {"site": "O3", "mean": -1.73, "tensor": [[-1.08, 0, 0.07], [0, -1.12, 0], [0.01, 0, -2.98]]}, {"site": "O4", "mean": -1.64, "tensor": [[-1.15, 0, -0.18], [0, -1.04, 0], [-0.2, 0, -2.74]]}, {"site": "O5", "mean": -1.72, "tensor": [[-1.69, 0.12, -0.63], [-0.04, -1.96, 0.35], [-0.52, 0.28, -1.52]]}, {"site": "O6", "mean": -1.84, "tensor": [[-1.42, -0.02, 0.35], [-0.11, -2.62, 0.69], [0.34, 0.54, -1.47]]}], "infrared_active_frequencies_cm-1": [121, 142, 162, 164, 176, 197, 212, 226, 237, 280, 285, 309, 316, 324, 351, 372, 452, 507, 509, 520, 535, 565, 578, 642, 669, 882, 923, 932, 939, 1045, 1072, 1171, 1253], "permittivity_that_each_adds": [0.0, 0.1, 0.11, 1.37, 0.08, 0.12, 0.0, 0.35, 0.0, 0.13, 0.04, 0.0, 0.09, 0.56, 0.14, 0.03, 0.04, 0.03, 0.04, 0.05, 0.09, 0.01, 0.01, 0.09, 0.07, 0.25, 0.01, 0.04, 0.03, 0.15, 0.1, 0.05, 0.02], "other_optical_frequencies_cm-1": [62, 81, 120, 133, 139, 145, 159, 183, 192, 195, 213, 222, 275, 300, 301, 312, 334, 347, 363, 448, 490, 504, 552, 560, 566, 584, 645, 679, 889, 933, 934, 950, 998, 1052, 1164, 1185], "highest_polar_longitudinal_frequency_cm-1": 1285}, "ground_state": {"method": "r²SCAN+U", "program": "dft", "energy_above_hull_meV_per_atom": 32, "magnetic_order": "antiferromagnetic"}, "notes_on_the_results": {"notes": ["Of the 4.19 that the ions add to the mean permittivity, 1.37 comes from the vibration at 164 cm⁻¹ (kinetic energy 52% O and 32% Mn), 0.56 from that at 324 cm⁻¹ (53% O, 23% Sn, 13% Mn and 11% P) and 0.35 from that at 226 cm⁻¹ (45% Sn and 41% O). The lowest vibration that adds 0.1 or more is at 162 cm⁻¹ (41% Mn, 31% O and 20% P), and adds 0.11. The polar vibrations' mean frequency, weighted by what each adds and taken over inverse squares, is 227 cm⁻¹.", "The lowest optical vibration's kinetic energy is 35% Sn, 35% O, 16% Mn and 14% P, and the highest one's 59% O and 41% P.", "The structure's symmetry forbids piezoelectricity.", "For comparison, the crystal was relaxed again and calculated wholly in PBEsol, with a U of 3.9 eV on Mn. Its volume there is 1.3% larger. Its gap on the k-mesh is then 1.83 eV. That gives a mean electronic permittivity of 3.19 and a static one of 7.66, with the lowest vibration at 59 cm⁻¹. That relaxation, and any run in PBEsol with phonons or Berry phases, count in this record's times, but not in its values."]}, "run_times": {"this_property": ["r²SCAN+U finite-difference Γ-point phonons with their ground state (48 atoms, 30 k-points, spin-polarised): 78 min on 16 vCPUs (Intel Xeon).", "r²SCAN+U single point with Berry-phase polarisation, 73 runs (48 atoms, 48 k-points, spin-polarised): 38 s to 2.3 min each on 16 vCPUs, summing to 1.7 h.", "HSE06 single point (48 atoms, 8 k-points, spin-polarised): 2.3 min on 16 vCPUs (Intel Xeon).", "HSE06 DFPT permittivity and Born charges with their ground state (48 atoms, 8 k-points, further k-points of its own for the field's response, spin-polarised): 15 min on 32 vCPUs (Intel Xeon).", "PBEsol+U single point, 2 runs (48 atoms, spin-polarised): 10 s (18 k-points) and 39 s (75 k-points) on 16 vCPUs (AMD EPYC).", "PBEsol+U relaxation (48 atoms, 18 k-points, spin-polarised, 9 steps): 28 s on 16 vCPUs (AMD EPYC).", "PBEsol+U single point with band energies, 2 runs (48 atoms, 75 k-points, spin-polarised): 55 s (bands at 37 k-points) and 78 s (bands at 88 k-points) on 16 vCPUs.", "PBEsol+U DFPT Γ-point phonons, permittivity and Born charges with their ground state (48 atoms, 30 k-points, further k-points of its own for the field's response, spin-polarised): 60 min on 16 vCPUs (Intel Xeon).", "Together these used 73 vCPU-hours."]}}